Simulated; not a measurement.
{"material": "amorphous Hf₆₀Sc₂₃La₁₇ oxide", "family": "amorphous high-κ oxides", "design": {"base": "Hf", "second": "Sc", "second_percent": 23, "third": "La", "third_percent": 17, "fourth": null, "fourth_percent": 0, "nitrogen": 0}, "nominal_atomic_percent": {"Hf": 21.43, "La": 6.07, "O": 64.29, "Sc": 8.21}, "method": "One cell of this glass, which learned potentials quenched from the melt and DFT then relaxed. One cell's values scatter about the glass's. Springs kept the hot anions from pairing. So fast a quench leaves more disorder than a real glass has, and the composition may really crystallise or unmix. VASP then calculated the cells in r²SCAN+rVV10 at one k-point, without spin. A cell counts as relaxed if no force is over 0.15 eV/Å. A learned potential proposes how the ions follow a strain or a field, and directions in which it slides are pinned. That can leave one cell's modulus a fifth too high. The moduli are Voigt's averages, an upper bound. Neighbours are counted within 1.32 times the cation's usual distance to its three nearest anions, and their means are over the cations. The mean bond length averages each kind of bond's median. The formation energy is from the elements' crystals and molecules, whose runs had their own cutoff and k-meshes, with no correction. The electrons' responses are plain r²SCAN's. The spectrum is of independent electrons on a finer mesh, with the empty bands raised by HSE06's shift. Tauc's line is fitted where α is 30,000 to 200,000 per cm, and no gap is given where it ends well below the cells' lowest transitions. The index is at 633 nm, from ε∞ in a finite field, with that spectrum's dispersion.", "check_against_measurements": {"summary": "Against measurements on dense films and bulk glasses of oxides and oxynitrides, this method's mean error, and its root-mean-square error in a change, were: density 1% low and 5% (45 cases); Young's modulus 18% low and 21% (29 cases); index 1% high and 3% (34 cases); dielectric constant κ 3% low and 37% (76 cases); Tauc gap 13% low and 23% (31 cases, and 1 with no value). Over amorphous materials of all sorts, they were 1% high and 2% for 50 bond lengths, and 1% high and 13% for 53 coordination numbers. No formation energy or thermal conductivity was compared.", "properties": {"density": {"bar": "met", "least_change_taken_as_resolved": "12%"}, "Young's modulus": {"bar": "missed, with an error in a change of 21% (23% among films), against a bar of 11% and 64% for predicting no change", "least_change_taken_as_resolved": "26%"}, "refractive index": {"bar": "missed, with an error in a change of 4.1% among films, against a bar of 3.5% and 19% for predicting no change", "least_change_taken_as_resolved": "7%"}, "dielectric constant κ": {"bar": "missed, with an error in a change of 37% (45% among films), against a bar of 15% and 90% for predicting no change", "least_change_taken_as_resolved": "57%"}, "Tauc gap": {"bar": "missed, with an error in a change of 23%, against a bar of 9% and 39% for predicting no change", "least_change_taken_as_resolved": "26%"}, "mean bond length": {"bar": "missed, with an error in a change of 2.7% among films, against a bar of 2% and 22% for predicting no change", "least_change_taken_as_resolved": "4%"}, "mean coordination number": {"bar": "missed, with an error in a change of 13% (15% among films), against a bar of 10% and 69% for predicting no change", "least_change_taken_as_resolved": "17%"}}}, "atoms_in_the_cell": {"Hf": 21, "La": 6, "O": 63, "Sc": 8}, "density_g_per_cm3": 7.762, "youngs_modulus_gpa": 138.818, "mean_coordination": 6.286, "mean_bond_length_angstrom": 2.184, "formation_energy_ev_per_atom": -3.765, "bulk_modulus_gpa": 138.096, "shear_modulus_gpa": 52.091, "failures": [], "structure_from_the_learned_potential": {"cubic_cell_side_angstrom": 10.85, "positions_angstrom": {"Hf": [[9.681, 3.752, 0.984], [5.836, 8.105, 5.388], [6.582, 5.321, 0.077], [9.58, 1.251, 8.964], [0.452, 8.832, 8.975], [1.01, 1.072, 1.188], [7.463, 9.833, 3.253], [9.756, 3.016, 6.227], [3.753, 0.752, 9.745], [3.293, 9.276, 7.248], [8.978, 9.446, 0.365], [6.43, 3.11, 8.301], [2.765, 6.204, 8.896], [3.433, 1.498, 6.414], [3.016, 7.738, 3.753], [3.714, 3.298, 1.196], [4.028, 0.217, 2.647], [1.403, 5.745, 0.99], [8.823, 6.686, 2.834], [1.505, 3.237, 3.933], [9.496, 1.45, 3.266]], "La": [[10.687, 10.365, 5.919], [9.797, 5.861, 9.022], [6.845, 1.39, 0.557], [6.228, 2.335, 4.519], [6.647, 10.717, 7.609], [0.429, 6.421, 5.876]], "O": [[5.22, 6.348, 1.295], [9.533, 5.062, 6.942], [6.54, 9.942, 5.234], [2.162, 10.72, 6.398], [1.431, 7.231, 10.223], [9.684, 8.035, 9.968], [4.131, 0.872, 4.547], [2.409, 5.995, 4.694], [3.002, 3.272, 5.377], [6.814, 7.219, 10.07], [7.203, 7.814, 3.76], [5.618, 1.432, 9.319], [9.184, 6.195, 4.631], [6.212, 4.987, 8.875], [5.361, 8.697, 7.418], [1.179, 8.536, 4.262], [4.624, 9.886, 10.698], [8.495, 4.805, 10.585], [9.632, 8.405, 2.201], [2.015, 7.808, 7.753], [10.801, 10.624, 8.352], [3.797, 8.684, 5.401], [2.361, 10.318, 1.463], [8.904, 10.664, 4.363], [2.867, 4.816, 10.534], [2.383, 9.895, 9.332], [2.235, 4.453, 2.285], [0.113, 10.04, 0.328], [0.183, 1.742, 4.988], [4.289, 0.083, 7.787], [7.672, 3.486, 6.811], [8.886, 1.062, 7.017], [2.316, 2.046, 10.719], [0.282, 0.181, 2.884], [5.431, 2.103, 6.719], [7.953, 2.456, 9.366], [8.195, 10.641, 9.762], [4.472, 1.368, 0.935], [7.516, 5.397, 2.07], [6.916, 6.897, 6.638], [7.204, 8.986, 1.312], [8.633, 0.128, 1.83], [1.302, 5.098, 8.095], [10.376, 1.977, 10.796], [6.041, 4.653, 4.975], [0.299, 4.539, 10.549], [10.727, 2.698, 8.056], [4.76, 6.681, 4.27], [4.294, 9.011, 2.654], [4.117, 5.921, 7.374], [10.386, 8.133, 7.325], [4.151, 7.45, 9.786], [10.377, 5.563, 1.924], [4.865, 3.638, 2.829], [5.532, 3.637, 0.22], [0.23, 4.213, 5.052], [8.303, 2.668, 1.927], [6.123, 0.445, 2.795], [2.032, 7.54, 1.867], [8.576, 2.719, 4.554], [2.93, 2.241, 8.27], [0.098, 2.718, 2.364], [2.553, 1.863, 2.546]], "Sc": [[2.858, 8.807, 0.12], [5.728, 5.429, 3.027], [5.595, 8.208, 0.526], [1.451, 3.317, 9.176], [7.794, 5.319, 5.871], [0.637, 9.171, 2.388], [3.992, 5.113, 5.55], [5.751, 6.925, 8.368]]}}, "structure_relaxed_by_dft": {"cubic_cell_side_angstrom": 10.837, "positions_angstrom": {"Hf": [[9.673, 3.739, 0.973], [5.819, 8.1, 5.376], [6.562, 5.319, 0.084], [9.562, 1.256, 8.955], [0.443, 8.846, 8.953], [1.017, 1.072, 1.183], [7.447, 9.818, 3.254], [9.753, 3.036, 6.211], [3.754, 0.756, 9.729], [3.306, 9.253, 7.264], [8.97, 9.426, 0.371], [6.433, 3.1, 8.299], [2.751, 6.203, 8.888], [3.438, 1.478, 6.404], [3.013, 7.717, 3.762], [3.705, 3.3, 1.179], [4.03, 0.216, 2.632], [1.396, 5.74, 0.99], [8.809, 6.683, 2.815], [1.508, 3.226, 3.923], [9.483, 1.453, 3.252]], "La": [[10.696, 10.356, 5.899], [9.783, 5.852, 9.03], [6.84, 1.376, 0.555], [6.227, 2.32, 4.523], [6.677, 10.683, 7.606], [0.429, 6.428, 5.869]], "O": [[5.177, 6.313, 1.302], [9.519, 5.072, 6.932], [6.527, 9.941, 5.223], [2.168, 10.686, 6.4], [1.406, 7.22, 10.211], [9.654, 8.035, 9.926], [4.117, 0.853, 4.541], [2.415, 5.978, 4.692], [2.999, 3.254, 5.367], [6.782, 7.207, 10.082], [7.193, 7.801, 3.757], [5.628, 1.426, 9.298], [9.177, 6.196, 4.612], [6.227, 4.984, 8.856], [5.355, 8.68, 7.407], [1.169, 8.521, 4.272], [4.611, 9.875, 10.713], [8.486, 4.825, 10.597], [9.628, 8.4, 2.192], [1.99, 7.804, 7.747], [10.825, 10.65, 8.345], [3.787, 8.665, 5.401], [2.363, 10.3, 1.473], [8.886, 10.661, 4.358], [2.857, 4.818, 10.513], [2.393, 9.889, 9.318], [2.236, 4.449, 2.281], [0.13, 10.005, 0.321], [0.188, 1.753, 4.973], [4.297, 0.08, 7.779], [7.68, 3.478, 6.81], [8.837, 1.037, 7.026], [2.314, 2.057, 10.706], [0.283, 0.183, 2.877], [5.414, 2.116, 6.715], [7.962, 2.485, 9.389], [8.185, 10.636, 9.754], [4.459, 1.363, 0.921], [7.495, 5.401, 2.061], [6.906, 6.894, 6.622], [7.203, 8.953, 1.317], [8.628, 0.119, 1.821], [1.29, 5.098, 8.075], [10.368, 1.956, 10.781], [6.032, 4.645, 4.979], [0.305, 4.511, 10.541], [10.7, 2.707, 8.041], [4.756, 6.664, 4.265], [4.315, 8.983, 2.652], [4.112, 5.915, 7.375], [10.355, 8.19, 7.284], [4.132, 7.455, 9.776], [10.363, 5.565, 1.907], [4.878, 3.604, 2.815], [5.503, 3.629, 0.183], [0.229, 4.218, 5.039], [8.289, 2.664, 1.927], [6.115, 0.447, 2.785], [2.035, 7.532, 1.868], [8.574, 2.728, 4.546], [2.931, 2.229, 8.264], [0.099, 2.716, 2.354], [2.552, 1.86, 2.54]], "Sc": [[2.837, 8.796, 0.115], [5.716, 5.402, 3.027], [5.561, 8.198, 0.574], [1.448, 3.313, 9.152], [7.787, 5.32, 5.857], [0.647, 9.16, 2.393], [3.993, 5.088, 5.556], [5.746, 6.911, 8.362]]}}, "run_times": ["melt and quench on the learned potential PET-MAD-S 1.6 (with VASP's single points, to correct its pressure), 6 runs (98 atoms): 6,545 to 7,815 s each on 4 vCPUs (AMD EPYC).", "r²SCAN+rVV10 relaxation in VASP, 6 runs (98 atoms): 309 to 1,352 s each on 16 vCPUs (AMD EPYC, Intel Xeon).", "r²SCAN response to a field in VASP, 4 runs (98 atoms): 1,464 to 2,791 s each on 16 vCPUs (AMD EPYC, Intel Xeon).", "r²SCAN+rVV10 force constants in VASP, 4 runs (98 atoms): 850 to 1,787 s each on 16 vCPUs (AMD EPYC, Intel Xeon).", "r²SCAN+rVV10 elastic constants in VASP, 6 runs (98 atoms): 1,270 to 3,074 s each on 16 vCPUs (AMD EPYC).", "HSE06 levels in VASP, 4 runs (98 atoms): 369 to 495 s each on 16 vCPUs (AMD EPYC).", "r²SCAN optical spectrum in VASP, 4 runs (98 atoms): 1,019 to 1,870 s each on 16 vCPUs (AMD EPYC)."]}